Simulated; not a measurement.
{"formula": "BaPdTe", "space_group": "I4_1md", "property": "point defect", "of": {"defect": "F on Te's site"}, "method": {"name": "HSE06 supercell at one k-point, with the atoms held where r²SCAN+rVV10 left them after a search in PBEsol, and corrected for its size", "program": "VASP 6.6.1, with our DFT code for the band gap and the permittivities, and pydefect 0.10.1 for the correction"}, "notes": ["Charges from +1 to −1 were calculated, in a supercell of 54 atoms whose images lie 12.8 Å apart. There, at one mean-value k-point, away from Γ, VASP relaxed twelve defect structures with PBEsol, and then, with r²SCAN+rVV10, the best at each charge that the defect held. A relaxation stops, often at its first step in the second functional, once it is predicted to gain under 4 meV more in the first or 8 meV in the second, and that gain is counted. One that runs out of steps may have up to 50 meV left. The size correction (after Kumagai and Oba) uses a static permittivity of 16.5 to 17.1 by axis.", "VASP then ran HSE06 on three of the defect's structures and on the perfect cell, with the atoms held. Those are the states that were stable in r²SCAN or might become so, and the hybrid hasn't tested any other charge. The valence-band top is the perfect cell's highest level, moved by r²SCAN's step from its k-point to the true top, and the gap of 1.1 eV is HSE06's by our DFT code. These values leave out spin–orbit coupling, which hardly changes the ground state's gap.", "Only the nearest neighbours are listed, so longer bonds may be left out.", "The remaining notes are on the crystal's structure and ground state.", "Without spin–orbit coupling, a narrow gap in r²SCAN+rVV10 of a compound of Sb, Te, Hg or Tl can be too wide as well as too narrow."], "caution": "Some of these results are doubtful; see the notes after them.", "values": {"host_band_gap_eV": 1.07, "stable_charges": [1, 0], "transition_levels": [{"charges": "+1/0", "above_valence_band_eV": null, "below_conduction_band_eV": null}]}, "structure": {"cell": {"a": 4.625, "c": 16.292}, "sites": [["Ba", "4a", 0, 0, 0], ["Pd", "4a", 0, 0, 0.4178], ["Te", "4a", 0, 0, 0.584]], "relaxed_in": "r²SCAN+rVV10", "starting_structure": "a calculated one from the Alexandria database"}, "ground_state": {"method": "r²SCAN+rVV10", "program": "our DFT code", "energy_above_hull_meV_per_atom": 60, "magnetic_order": "none"}, "notes_on_the_results": {"notes": ["A carrier is widely spread in the hybrid. In so small a cell its exchange with itself and the size correction then make its level too deep, so that isn't settled.", "A charge of −1 isn't counted, since its last carriers are probably the band's own, which only so small a cell holds near the defect.", "As the Fermi level rises through the gap, the defect's charge seems to go from +1 to 0, then −1. (+1/0) isn't settled, and came out 0.76 eV above the valence-band top and 0.32 eV below the conduction-band bottom. (0/−1) isn't settled, and came out 1.04 eV above the valence-band top and 0.03 eV below the conduction-band bottom.", "Counting from the valence-band top, the study from r²SCAN+rVV10's energies, in the same gap, has (+1/0) at 0.89 eV.", "At a charge of +1, it has 3 Ba at 2.61 Å, where Te had 3 Pd at 2.69 Å (of which 3 Pd are now 3.40 to 3.44 Å away), and lies 1.4 Å off the site. At a charge of 0, with one unpaired electron and 50% of the atoms' spin on three Pd and three Ba, it has 3 Ba at 2.56 to 2.59 Å, where Te had 3 Pd at 2.69 Å (of which 3 Pd are now 3.38 to 3.49 Å away), and lies 1.6 Å off the site. At a charge of −1, it has 3 Ba at 2.54 to 2.58 Å, where Te had 3 Pd at 2.69 Å (of which 3 Pd are now 3.32 to 3.47 Å away), and lies 1.7 Å off the site.", "At a charge of 0 and −1 a carrier has a wide orbital, which in so small a cell gains up to 0.08 eV too much by exchange with itself, so it may be bound that much less.", "This method has missed carriers that trap themselves on low-spin Co in its oxides, so it may miss one on Pd here, and a level near a band edge may in truth be deeper. At a charge of −1 the extra electrons spread widely from each of the search's usual starting structures that settled in PBEsol, whose conduction band lies too low. So four distorted starting structures were relaxed again at a k-point where that band lies 0.17 eV higher. None gave a settled structure with those electrons localised in the gap. A DX centre isn't ruled out.", "The remaining notes are on the crystal's structure and ground state.", "Another structure of this formula, one from Alexandria in space group P6_3/mmc, lies 11 meV per atom below the crystal."], "on_the_method": {"known_error": "Twenty donors' levels were 0.13 eV from measured ones on average, but the eight deeper than 0.1 eV were 0.3 off and the worst 1.2."}}, "run_times": {"this_property": ["Our DFT code, r²SCAN single point, 2 runs (6 atoms): 8 s (75 k-points) and 12 s (243 k-points) on 4 vCPUs (AMD EPYC).", "Our DFT code, r²SCAN single point with band energies, 3 runs (6 atoms, 147 k-points): from 10 s (bands at 9 k-points) to 23 s (bands at 87 k-points) on 4 vCPUs, summing to 43 s.", "Our DFT code, HSE06 single point with band energies (6 atoms, 147 k-points, bands at 5 k-points): 2.5 min on 16 vCPUs (AMD EPYC).", "Our DFT code, HSE06 single point (6 atoms, 147 k-points): 64 s on 16 vCPUs (Intel Xeon).", "Our DFT code, r²SCAN DFPT Γ-point phonons, permittivity and Born charges with their ground state (6 atoms, 243 k-points, further k-points of its own for the field's response): 82 s on 16 vCPUs (AMD EPYC).", "pydefect, finite-size charge corrections, 12 runs: 2 to 3 s each on 4 vCPUs, summing to 25 s.", "Its runs, timed or not, include those on the perfect crystal, and the semilocal search for the defect's structures."]}}